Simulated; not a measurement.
{"formula": "NiPtSi", "space_group": "P4/nmm", "property": "relaxed structure and formation energy", "method": {"name": "r²SCAN", "program": "our DFT code", "known_error": "On alloys and other crystals with few anions or none in our tests, it missed measured formation enthalpies by 0.05 eV per atom and volumes by 1.5% on average. Its competing phases and elements may have used any of our builds. Put on one zero, their energies agreed within 0.13 meV per atom in nine of ten, but about one magnetic run in fifty ended in another state."}, "notes": ["A learned potential took the relaxation's first steps, and DFT finished it. No distortion of lower symmetry was looked for, except any that an order of spins or orbitals brings, so the crystal may be unstable against one.", "The values with spin–orbit coupling rest on a further run, with no atom moved. All the others leave it out. In our tests on six compounds, our DFT code and VASP differed by 0.01 eV per atom on average in the coupling's effect on the formation energy.", "The hull is built from a list of measured and predicted phases of these elements, in the same method. Most of those were relaxed by a learned potential and then loosely by DFT, which in a few left the potential's cell as it was.", "In our tests the cohesive energies of 22 transition metals missed by 0.4 eV per atom on average, and a compound carries its elements' errors in proportion.", "The states at the Fermi level are averaged over about 0.1 eV.", "The formation energy is relative to ferromagnetic fcc Ni, fcc Pt and diamond Si."], "structure": {"origin_choice": 2, "cell": {"a": 3.553, "c": 6.006}, "sites": [["Ni", "2a", 0.75, 0.25, 0], ["Pt", "2c", 0.25, 0.25, 0.3632], ["Si", "2c", 0.25, 0.25, 0.7562]], "relaxed_in": "r²SCAN", "before_relaxation": {"source": "a calculated one from the Open Quantum Materials Database", "space_group": "P4/nmm", "origin_choice": 2, "cell": {"a": 3.58, "c": 6.058}, "sites": [["Ni", "2a", 0.75, 0.25, 0], ["Pt", "2c", 0.25, 0.25, 0.3634], ["Si", "2c", 0.25, 0.25, 0.7557]]}}, "values": {"formation_energy_eV_per_atom": -0.656, "energy_above_hull_meV_per_atom": 0, "cohesive_energy_eV_per_atom": 5.66, "band_gap_eV": 0.0, "states_at_fermi_level_per_eV_per_atom": 0.11, "unenhanced_sommerfeld_coefficient_mJ_per_K2_per_mol_of_atoms": 0.25, "density_g_per_cm3": 12.35, "volume_Å3_per_atom": 12.64, "magnetic_order": "none", "formation_energy_with_spin_orbit_eV_per_atom": -0.633, "band_gap_with_spin_orbit_eV": 0.0, "states_at_fermi_level_with_spin_orbit_per_eV_per_atom": 0.11, "dimensions_of_bonding": 3, "is_polar": false, "nearest_neighbours_Å": {"Ni–Si": 2.3, "Pt–Si": 2.36}, "neighbours": {"Ni": "4 Si at 2.30 Å, 4 Ni at 2.51 Å and 4 Pt at 2.81 Å [cuboctahedron]", "Pt": "5 Si (1 at 2.36 and 4 at 2.61 Å), 4 Ni at 2.81 Å and 4 Pt at 3.00 Å", "Si": "4 Ni at 2.30 Å and 5 Pt (1 at 2.36 and 4 at 2.61 Å)"}, "shortest_distances_of_other_pairs_Å": {"Si–Si": 3.55}, "lowest_mixture_of_other_formulas": [{"formula": "Ni2Si", "space_group": "Pnma", "share_of_atoms": 0.5, "formation_energy_eV_per_atom": -0.529, "structure_is_from": "the Materials Project"}, {"formula": "Pt2Si", "space_group": "I4/mmm", "share_of_atoms": 0.5, "formation_energy_eV_per_atom": -0.769, "structure_is_from": "the Materials Project"}], "energy_above_that_mixture_meV_per_atom": -7}, "measured": ["Measured on NiPtSi (P-62m): band gap 0 eV (metallic, no gap)."], "notes_on_the_results": {"notes": ["Another structure of this formula, one built by analogy with a form of NiPdSi, in space group P-62m, lies 32 meV per atom above the crystal.", "The relaxed crystal is itself among the listed phases, one from OQMD.", "No lower state came from starting with parallel spins."]}, "run_times": {"relaxation_and_ground_state": ["The learned potential PET-OMat, first guess at the structure, which DFT may not use (6 atoms): 10 s on 4 vCPUs (AMD EPYC).", "Our DFT code, r²SCAN single point, 5 runs (6 atoms): from 3 s (128 k-points, spin-polarised) to 9 s (1,210 k-points) on 4 vCPUs (AMD EPYC), summing to 32 s.", "Our DFT code, r²SCAN relaxation (6 atoms, 486 k-points, 6 steps): 8 s on 4 vCPUs (AMD EPYC).", "Our DFT code, r²SCAN relaxation (6 atoms, 1,210 k-points, 4 steps): 6 s on 16 vCPUs (AMD EPYC).", "Our DFT code, r²SCAN single point with band energies (6 atoms, 576 k-points, bands at 270 k-points): 15 s on 4 vCPUs (AMD EPYC).", "Our DFT code, r²SCAN single point with density of states (6 atoms, 256 k-points, 2,048-point k-mesh for the density of states): 11 s on 4 vCPUs (AMD EPYC).", "Our DFT code, r²SCAN+SOC single point with density of states (6 atoms, 256 k-points, 2,048-point k-mesh for the density of states): 12 s on 16 vCPUs (AMD EPYC).", "Together these used 9.9 vCPU-minutes."]}}